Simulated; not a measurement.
{"fragment": "MoOI3", "formula": "MoOI3", "face": "hexagonal MoSi₂(10-11)", "about": "Part of a network of reactions for the thermal atomic layer deposition of MoSi2 on itself. The slab was cut from the crystal at rev-vdW-DF2's lattice (a = 4.612, c = 6.600 Å), and is 6.8 Å thick, with its lowest 45% of atoms held and Si outermost. In rev-vdW-DF2 it had the lowest surface energy, by only 0.7%, of 24 endings of 6 low-index faces that aren't polar, each in its smallest cell, at chemical potentials midway between those of the film's equilibria with its two neighbouring solids. In rev-vdW-DF2's tests of this slab with Cl, CO and an adatom, a finer k-mesh than the energies' moved an energy of adsorption by up to 0.02 eV (1.5%), a wider cell (where the site was the same) by 0.02 eV (1.3%), and more held layers by 0.03 eV (2.0%), where the percentages are of those energies' mean size. The solid MoSi2 of a cycle's reactions is the usual form, against which this one's static energy is +0.028 eV an atom in rev-vdW-DF2. The film is taken to be this form of the crystal, though it may grow in another, or be amorphous.", "method": "Plane-wave PAW DFT. rev-vdW-DF2 made the structures and vibrations, from starts that learned potentials proposed, and r²SCAN+rVV10, optB88-vdW and RPBE are single points on those structures. optB88-vdW is close kin to rev-vdW-DF2, so their agreement shows little, and RPBE has no dispersion, so it binds large fragments too weakly. A star marks what is adsorbed. Each fragment is alone in its cell on a clean face, where a film that grows is crowded and rough. Energies are electronic, with no zero-point energy unless they say so. The slab is Mo18Si42, with its lowest 27 atoms held, in a cell of 1.07 nm² by 22.5 Å, with a dipole correction. Its k-mesh is 2×2 shifted for structures and 3×3 for energies, which are extrapolated from a Gaussian smearing of 0.2 eV. Each energy had a search for lower electronic states. rev-vdW-DF2's also tested for a magnet, and the other methods have spin only where it found one. Free molecules and solids were relaxed in rev-vdW-DF2 too, in cells and meshes of their own, and each method has one cutoff for them and the slab. Atoms count as bonded within 1.22 times the sum of their covalent radii plus 0.1 Å, and hollows of different stacking aren't told apart. Wavenumbers are with the slab held still, so by the reduced mass the stretch of a bond to one of its atoms is too low, by up to about half where that atom is much the lighter.", "search": "The learned potential PET-MAD relaxed 112 starts, which were made by docking it at random sites. It then tried 96 changes to the lowest. Another learned potential relaxed 144 more starts. DFT relaxed 5 of the proposed structures.", "known_errors": ["Against 9 binding energies of H, O and small molecules on Ru, Rh and Ir, derived from measurements, the mean absolute error was 0.33 eV (29% of the mean size) in rev-vdW-DF2, 0.49 (43%) in r²SCAN+rVV10, 0.33 (29%) in optB88-vdW and 0.29 (25%) in RPBE. In rev-vdW-DF2, all of them were too strong. RPBE's error is mostly that of NH₃ and two alkanes, which it binds too weakly or not at all. In rev-vdW-DF2, 7 differences between them of over 0.2 eV (0.61 on average) were 25% off, and 100% had the right sign. So rev-vdW-DF2 missed our pass mark (0.2 eV and 25%, with differences under 50% off and 85% right in sign). Trends between faces are barely tested. No measured case had a halogen, a precursor or a large ligand, or was on Mo or a compound.", "In all 26 whole reactions that were checked against tabulated enthalpies (of metal halides, carbonyls and RuO₄), all four methods put the way from the gaseous precursor to the film too far uphill, by a mean 1.6 to 1.9 eV a molecule (47% to 57% of the mean size). Their spread doesn't show this error, and how it's shared among the steps is unknown.", "A random 75 early fragments were searched again, about three times as hard and from another seed. In rev-vdW-DF2 that found a state over 0.1 eV lower (3% of a mean formation energy) in 6 of them, by at most 0.8 eV. The larger ones among them had had about 50 to 65 starts on PET-MAD, where later ones have 112."], "first_starts_that_became_something_else_on_PET-MAD": {"MoOI2* + I*": 48, "MoOI* + 2 I*": 5, "MoI3* + O*": 2}, "adsorption_energy_eV": {"reaction": "MoOI3(g) → MoOI3*", "unpaired_electrons_in_the_gas": 1, "rev-vdW-DF2": -3.72, "r²SCAN+rVV10": -3.88, "optB88-vdW": -3.68, "RPBE": -1.63, "range": "2.25 eV, 70% of their mean size (0.20 eV without RPBE)", "signs": "agree"}, "formation_energy_eV": {"reaction": "Mo(solid) + 3 HI(g) + H2O(g) → MoOI3* + 2.5 H2(g)", "rev-vdW-DF2": -4.46, "r²SCAN+rVV10": -4.7, "optB88-vdW": -4.75, "RPBE": -2.59, "range": "2.16 eV, 52% of their mean size (0.29 eV without RPBE)", "signs": "agree"}, "desorption": {"about": "Whole, by detailed balance with an ideal gas, assuming that every collision sticks with no barrier, on 15 sites a nm². It may react sooner. The adsorbate's atoms vibrate harmonically on a rigid slab, with imaginary modes and those under 50 cm⁻¹ raised to that, which understates the entropy of what is loosely bound.", "°C": [200, 300, 400], "rev-vdW-DF2_zero_point_change_on_adsorbing_eV": 0.02, "free_energy_of_adsorption_at_10_Pa_eV": {"rev-vdW-DF2": [-2.14, -1.83, -1.52], "r²SCAN+rVV10": [-2.31, -1.99, -1.68], "optB88-vdW": [-2.11, -1.79, -1.48], "RPBE": [-0.06, 0.26, 0.57]}, "log10_rate_constant_per_s": {"rev-vdW-DF2": [-19.3, -12.6, -7.9], "r²SCAN+rVV10": [-21.0, -14.0, -9.1], "optB88-vdW": [-18.9, -12.2, -7.6], "RPBE": [3.0, 5.8, 7.8], "range": [24.0, 19.8, 16.9], "range_without_RPBE": [2.1, 1.8, 1.5]}}, "in_rev-vdW-DF2": {"bonded": "Mo to 2 Mo and 3 Si; I to 1 Si (×3); O to 1 Mo and 1 Si", "bonds_to_the_slab_Å": {"Mo1–Si(s)": [2.55, 2.64, 3.0], "Mo1–Mo(s)": [2.57, 2.88], "I2–Si(s)": [2.82], "I3–Si(s)": [2.83], "I4–Si(s)": [2.55], "O5–Si(s)": [1.73], "O5–Mo(s)": [2.14]}, "own_bonds_Å": {"Mo1–I2": 2.86, "Mo1–I3": 2.96, "Mo1–I4": 3.04, "Mo1–O5": 2.03}, "bader_charge_e": -1.57, "bader_charges_e": {"Mo1": 0.83, "I2": -0.34, "I3": -0.37, "I4": -0.34, "O5": -1.34}, "work_function_eV": {"clean": 5.07, "with_it": 4.88}, "d_band_centre_of_the_bonded_atoms_when_clean_eV": -0.19, "largest_move_of_a_slab_atom_Å": 0.77, "wavenumbers_cm-1": "28 37 40 52 69 78 89 101 125 156 173 210 346 405 601", "poses_and_their_eV_above_it_on_the_structures_mesh": [["Mo to 2 Mo and 3 Si; I to 1 Si (×3); O to 1 Mo and 1 Si", 0.0], ["Mo to 2 Mo and 3 Si; I to 2 Si (×2); I to 1 Si; O to 1 Mo and 1 Si", 0.08], ["Mo to 2 Mo and 3 Si; I to 2 Si (×2); O to 1 Mo and 1 Si", 0.15], ["Mo to 1 Mo and 3 Si; I to 1 Si (×2); O to 1 Mo and 1 Si", 0.23]], "structure_Å": "Mo1 0.00 0.00 0.72; I2 -1.55 -1.79 2.32; I3 0.89 2.07 2.64; I4 2.17 -1.55 2.19; O5 -1.79 0.92 0.51; Mo(s) 0.34 -0.95 -1.64; Mo(s) -0.94 1.97 -1.15; Si(s) -1.73 -2.13 -0.47; Si(s) 1.51 1.88 -0.11; Si(s) 2.37 -0.70 -0.20; Si(s) -3.40 0.45 0.09"}, "notes_on_the_results": {"doubts": ["It moves an atom of the slab by 0.77 Å, so it doesn't simply lie on the face as that was cut."]}, "run_times": ["a search for a fragment's poses with the learned potential PET-MAD (65 atoms): 505 s on 16 vCPUs (AMD EPYC).", "relaxations with a learned potential, and not DFT (65 atoms): 22 s on one shared H100.", "rev-vdW-DF2 relaxation of a slab, 6 runs (60 to 65 atoms): 35 to 276 s each on 16 vCPUs (AMD EPYC, Intel Xeon).", "rev-vdW-DF2 single point on a slab, with a search for lower electronic states, 4 runs (60 to 65 atoms): 17 to 369 s each on 16 vCPUs (AMD EPYC, Intel Xeon).", "r²SCAN+rVV10 single point on a slab, with a search for lower electronic states, 2 runs (60 to 65 atoms): 61 to 71 s each on 16 vCPUs (AMD EPYC, Intel Xeon).", "optB88-vdW single point on a slab, with a search for lower electronic states, 2 runs (60 to 65 atoms): 48 to 101 s each on 16 vCPUs (Intel Xeon).", "RPBE single point on a slab, with a search for lower electronic states, 2 runs (60 to 65 atoms): 34 to 46 s each on 16 vCPUs (Intel Xeon).", "rev-vdW-DF2 force constants of an adsorbate by finite differences in the DFT code (65 atoms): 478 s on 16 vCPUs (Intel Xeon)."]}